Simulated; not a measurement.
{"formula": "Y3Pt4Al7", "space_group": "C2/m", "property": "optical response and colour of a metal", "method": {"name": "r²SCAN", "program": "dft", "known_error": "In our tests on 21 metals, its reflectance near 633 nm missed the measured one by 4 percentage points in the median, but by 19 to 28 in copper, TiN and AuAl₂, and in an earlier test by 38 in VN."}, "notes": ["The spectrum is that of independent particles, without local fields or spin–orbit coupling. The free electrons' damping isn't calculated, but taken as 0.1 eV. The transitions between bands are smeared by 0.1 eV, and their lifetimes, which would smooth peaks and dips, are left out.", "A reflectance is a flat surface's at normal incidence, and the colour is that of its mirror reflection in daylight. They and ε are means over polarisations. The film is free-standing and has that mean ε, and the sunlight is AM1.5G. The sphere is far smaller than the wavelength, and a value for a range is a mean over photon energy.", "The lowest plasmon is taken as the first energy at which ε₁ rises through zero with an ε₂ under 2, or under 5 if that zero is sharp. The strongest peak of energy loss can lie far higher. Over 8 eV ε₁ often grazes zero, so the plasmon can be many eV wide, and another zero could have counted. Its energy hasn't been tested against measurement."], "structure": {"cell": {"a": 15.645, "b": 4.239, "c": 9.457, "beta": 125.55}, "sites": [["Y", "2a", 0, 0, 0], ["Y", "4i", 0.307, 0, 0.3036], ["Pt", "4i", 0.1171, 0, 0.8401], ["Pt", "4i", 0.3393, 0, 0.7189], ["Al", "2c", 0, 0, 0.5], ["Al", "4i", 0.1543, 0, 0.4215], ["Al", "4i", 0.318, 0, 0.9737], ["Al", "4i", 0.496, 0, 0.7068]], "relaxed_in": "r²SCAN", "starting_structure": "a calculated one from the Alexandria database"}, "values": {"unscreened_plasma_energy_of_free_electrons_eV": 3.66, "least_unscreened_plasma_energy_over_polarisations_eV": 2.4, "polarisation_of_plasmon_and_onset": "in the direction in which the crystal conducts best", "lowest_plasmon_eV": 15.93, "interband_onset_eV": null, "reflectance_percent": {"450 nm": 52, "550 nm": 59, "633 nm": 61, "650 nm": 61}, "permittivity_at_633_nm": {"ε1": -6.7, "ε2": 19}, "interband_ε2": {"0.5 eV": 84, "0.75 eV": 55, "1 eV": 42, "1.25 eV": 34, "1.5 eV": 27, "2 eV": 18, "3 eV": 9.6, "5 eV": 8.2}, "plasmonic_quality_−ε1/ε2_at_633_nm": 0.36, "colour_CIELAB": {"L*": 81, "a*": -1, "b*": 7, "C*": 7}, "sunlight_absorbed_by_an_opaque_piece_percent": 37, "daylight_through_a_10_nm_film_percent": 26, "width_of_hyperbolic_range_eV": 0.0, "absorption_of_a_small_sphere_in_water_um2_per_um3": {"400 to 700 nm": 20, "700 to 1350 nm": 4.6}, "mean_interband_ε2_from_800_to_2500_nm": 45}, "ground_state": {"method": "r²SCAN", "program": "dft", "energy_above_hull_meV_per_atom": 23, "magnetic_order": "none"}, "notes_on_the_results": {"notes": ["The free electrons' plasma energy is 3.66 eV (4.9 along b, 3.2 nearly perpendicular to the bc plane and 2.4 at 5° from c). The plasmon is given for light polarised in the direction in which the crystal conducts best. That polarisation's ε₁ first rises through zero at 3.54 eV, but with an ε₂ of 7.7 that is too damped to count as a plasmon. The lowest zero that is sharp, or has little loss, is the plasmon at 15.93 eV.", "For light polarised in the direction in which the crystal conducts best, the ε₂ of the transitions between bands is already over 1 at 0.3 eV, the lowest energy that is looked at, so no onset is given. A clear window, in which it stays under 1 just above the plasmon, is looked for only where the plasmon lies under 5 eV.", "The absorption of a small sphere of it in water has no strong, clear peak between 0.5 and 5 eV, but rises to 58 μm² per μm³ by 5 eV. The sphere's plasmon needs ε₁ near −3.5 and a small ε₂.", "From 3.30 eV to 5.02 eV, ε₁ is negative for one polarisation and positive for another, and that is the widest of several such stretches. But to count as hyperbolic it has to be larger in size than ε₂ in both, and no such range is 0.05 eV wide. Within that stretch it comes nearest at 4.25 eV, where ε is −1.6 + 9.8i nearly perpendicular to the bc plane and 1.3 + 8.2i along b."]}, "run_times": {"this_property": ["r²SCAN single point with independent-particle optics (14 atoms, 240 k-points, 110 empty bands, k·p interpolation between the k-points): 11 min on 16 vCPUs (AMD EPYC)."]}}